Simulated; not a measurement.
{"film": "Mo2N", "face": "β-Mo₂N(001)", "precursor": "Mo(C6H6)2", "co_reactants": ["NH3"], "abbreviations": {"C6H6": "benzene, C6H6"}, "about": "A calculated cycle of thermal atomic layer deposition (ALD), in growth on one face of the film itself, so it says nothing of nucleation on another material. Its values are calculated, and use a measurement only where they say so. The precursor and the process may never have been tried, and volatility wasn't calculated. * marks an adsorbed species, (g) a gas and (s) a solid. Formulas show which atoms are joined, and no multiple bonds.", "caveat": "In rev-vdW-DF2's tests of this slab with Cl, CO and an adatom, a finer k-mesh than the energies' moved an energy of adsorption by up to 0.03 eV (1.3%), a wider cell (where the site was the same) by 0.01 eV (0.4%), and more held layers by 0.01 eV (0.6%), where the percentages are of those energies' mean size. In rev-vdW-DF2 3.5% of the bulk crystal's phonon modes are imaginary, down to 125i cm⁻¹, so it may distort, though this slab didn't. By that functional's static energies this ending would take up more N wherever the film is stable, so a lone fragment here binds to a face that would probably be partly covered. Vibrations are taken on a rigid slab, so by the reduced mass the stretch of a bond to one of its N, other than H's, can be a quarter or more too low. The film is taken to be this form of the crystal, though it may grow in another, or be amorphous.", "series": ["Thermal ALD on β-Mo₂N(001) with NH3, in which the metal's precursor changes", "Thermal ALD on β-Mo₂N(001) from Mo(C6H6)2, in which the co-reactant changes", "Thermal ALD from Mo(C6H6)2 and NH3, in which the film or its face changes"], "conditions": "Mo(C6H6)2 at 10 Pa for 2 s, then NH3 at 100 Pa for 10 s, each followed by 5 s in vacuum.", "method": {"slab": "The slab was cut from the crystal at rev-vdW-DF2's lattice (a = 4.244, c = 7.987 Å), and is 10.3 Å thick, with its lowest 67% of atoms held and Mo and N outermost. In rev-vdW-DF2 it had the lowest surface energy of 12 endings with the film's own formula, of 8 low-index faces that aren't polar, each in its smallest cell.", "dft": "Plane-wave PAW DFT in our DFT code. Each adsorbed fragment and each step was calculated alone on a slab about 11 to 14 Å wide. Learned potentials proposed poses and paths, and rev-vdW-DF2 gave the structures and the adsorbates' harmonic vibrations. r²SCAN+rVV10, optB88-vdW and RPBE are single points on those. optB88-vdW is close kin to rev-vdW-DF2, so their agreement shows little. RPBE has no dispersion, and can leave a molecule unbound on those structures, which acts as a false barrier to its landing, so its kinetics means little for bulky precursors.", "network": "The steps were listed by rule: the loss of each ligand, the scissions of small fragments, chosen transfers of H and of ligands, and the ways to volatile products. A step outside that list may be faster. A metal complex or silane that any of our cycles doses is taken only in the pose in which it lands, even where a step makes it on the face. Some have a form that is lower by 0.2 to about 2 eV, so such a step can be far too slow. A larger ligand breaks down only by the one or two routes that a rough search with the learned potential PET-MAD found easiest, and takes H in one order. That choice matters: for one Ru precursor, adding other cycles' carbon fragments cut the growth 7 to 600 times, and the precursor's own deposition thousands of times. On a nitride the metal can also take one NH3, or a fragment of it, which may have fewer H as ligands leave. It keeps that while its other ligands leave in one assumed order. The metal and its N then join a nitride as at a kink, bare or with one adsorbed O, or in the further run with one halogen, and nitrides can grow in every run. No N bridges two adsorbed metal atoms, and the slab's own N can be bonded to, but leaves only by way of the solid. An amine or a hydrazine gives the metal N only by breaking on the face. For crowding, species with only N, H and the metal count as a co-reactant's, whichever reactant brought their N.", "rates": "Harmonic transition-state theory, on the adsorbates' own modes less a saddle's lowest, with those under 50 cm⁻¹ raised to that, and ideal gases with their full entropy. There's no tunnelling, and equivalent paths count once. Diffusion and a molecule's landing in its adsorbed state are assumed to have no barrier. An atom joins or leaves a solid, with no barrier, as a bare adatom. On a flat face a lone one usually lies well above the solid, so the last ligand may leave more easily at a real step or island. A metal atom can also do so with one of the face's O, as at a kink, and in a further run with one halogen. Either can give etching, which may or may not be real. Where DFT's layers of a compound film's own elements, or of Al or Zn, gather into islands, atoms also pass straight between those and the solids, which can speed etching as well as growth, though a step's values are a lone adatom's. Other atoms first have to leave theirs.", "simulation": "Our own mean-field rate equations, with 15 sites a nm² and nothing fitted to measurements, ran from the clean face for up to 100 cycles. Residues can go on building up for thousands, so even a growth that isn't marked as still changing may later fall, or stop. By-products never return, one with a metal, Si or B but no C or H leaves no faster than its vapour pressure in that functional allows (where it isn't also a reactant, and the calculated solids and 100 Pa of O2 can make it up; RPBE's is often many powers of ten above the others', and can give false etching), and the face keeps its structure. In a cycle, residues stay on top and block the face, and a solid that their chemical potentials favour is only noted. The precursor was also run by itself, on the steps that all its cycles on this face share, and once more with its metal's carbides, nitrides, oxides and phosphides free to grow and one atomic layer of the film within reach. Any carbon of its own can also become graphite, with no barrier, in a third such run, and in no other. In those three its own O, and its N except on a nitride, are crowded as its other fragments are. No other solid has a surface of its own, so the model can miss the growth of an oxide that ends a real window. The cycles ended sooner only where they repeated exactly, or were very slow to integrate. Any others are marked as still changing if their deposit varied by over 5% plus 0.005 atoms a nm² in the last 30, unless they swing. A swing's mean can depend on the time steps. The metal and each calculated compound of the film's two elements can grow, with no barrier to nucleation or to mixing, though a bare metal atom reaches a compound only through its pure solid, and one atomic layer of the earlier film can react in each cycle, or in the whole of a reactant's run by itself. Many windows rest on that depth. Bare foreign adatoms that are under 1e-20 a site name no solid, unless the face also holds islands of them, or bare carbon chains.", "crowding": "A fragment's binding weakens as in DFT's layers of it, or of one with the same two or more atoms other than H, and steeply beyond the densest, which a small cell can make too sharp for a large ligand. Any other, and NH3, is raised by the layer's spreading pressure times its van der Waals footprint, and if it's volatile by at most its binding. Any attraction in DFT's layers is left out, unless single atoms gather into islands. A gas with a calculated vapour pressure counts as volatile above 1e-4 Pa, a sharp switch that can itself start or stop the growth. Only this cycle's own layers lend their curves, so another cycle on this face may crowd the same fragment differently. A molecule that may lie on top of the layer takes almost no room, so one that evaporates slowly can pile up past a layer. A metal complex's saddle is raised as its reactants are, and any other by the mean of its two sides. There are no hydrogen bonds between unlike species, so NH3 and H2O are hindered too much. In 5678 of our rev-vdW-DF2 calculations of a fragment or a saddle in a layer of another, made after this rule was chosen, the mean rise was 0.52 eV, and 0.80 eV by this rule, whose mean error was 0.50 eV (77% of the rises' mean size). 40% of those layers were of O, CO, Cl or F, and 75% on pure metals. A full layer can jam, since a step's products need their whole size in it, which can give a false lack of growth. Growth can be very sensitive to those sizes: making one residue 7% smaller cut one cycle's a hundredfold, and giving fragments that differ only in H their own sizes, in place of one, moved some onsets by over 200 K, in several functionals alike. The model also assumes that H crowds only H, that bare metal atoms crowd only each other, that a co-reactant's own O, N, halogen, Si, B, Al or Zn species crowd only each other (but for O beside a halide or oxide precursor), and that all the rest crowd each other. In DFT's layers those groups do crowd each other. The assumption stands in for a real layer's defects and for reactions on top of it, so the groups' amounts can add up to more than a real face holds. One further run has a single group. Where a layer was calculated in two cells, and its lone fragment binds more strongly in the wider one than in the narrower, that gain is left out, as is any smaller repulsion."}, "checks_against_measurements": ["This model missed our pass mark against published processes (70% of each outcome right, and temperatures within 50 K, better than guessing their median and 75% in order). So did an earlier version, whose cases guided its changes. It ran at its own doses, on flat faces, and is fitted to no case, but wasn't built blind to any. Growth counted, self-limited or not, at any temperature that the paper tried, unless one foreign solid stayed favoured. The figures are rev-vdW-DF2's. Its new cases are too few for a pass. Of 6 processes that grew the metal, it grew it in 3, but all of those are just old cases with one more dose. In 6 that grew an oxide or a nitride, it grew no metal, but nothing else either. For 7 precursors, its temperatures of decomposition were a mean 219 K from the published ones (42% of the absolute temperature; +162 K with its sign), or 120 K (23%; +40 K) if their carbon can become graphite, against 85 K for guessing their median. Many of the published ones are only upper bounds, and one is disputed. On the old cases, which are no test of the changes, it grew the metal in 19 of the 24 that did (RPBE in 4, and rev-vdW-DF2 in 2 if every adsorbate crowds every other), and wrongly in 3 of the 11 that didn't. It was off by 78 K (16%; +58 K) in 18 lowest reported temperatures of growth, against 47 K for guessing, and by 267 K (50%; +255 K) in 8 of decomposition, or 126 K (24%; +37 K) with graphite, against 86 K. Temperatures outside 50 to 650 °C count as those ends, and without graphite 9 of the 15 precursors didn't decompose below 650 °C. Most of the processes that grew the metal burn the ligands of Ru, Rh or Ir, and none confirms the model's growth from a chloride, or of a silicide or an aluminide.", "The model also missed our pass mark on published processes for Co, Cu, Ni, Pt, W and four nitrides, with no silicide or aluminide among them. They were listed beforehand, but the model was then changed after runs on closely related cycles, and a few weren't calculated. In rev-vdW-DF2 it grew the metal in 13 of 15 that did (7 if every adsorbate crowds every other, and 4 in RPBE), though two of those were only a Cu precursor's own decomposition. The count stayed at 13 until more of nitrogen's steps were added, which made it 14, but that came after these results had been seen, so the gain is no test. It grew the metal in just 2 of 12 more that had been set aside as poorer tests. It grew a conducting nitride in 2 of 10 that did, and only from 450 °C. Of 28 that gave an oxide, another nitride or nothing, it wrongly grew the conductor in 11 (4 with that crowding), and nothing in 14. With O₂ or O₃ as the only co-reactant, all 12 processes of Co, Cu, Ni and W really gave oxides, but it gave the metal in 7. It was off by a mean 122 K (23% of the absolute temperature; +89 K with its sign) in 11 lowest reported temperatures of growth, most of all on the nitrides, against 79 K for guessing their median. In 11 temperatures of decomposition, many only bounds and none on Cu or Ni, it was off by 264 K (51%; +264 K), or 135 K (26%; +84 K) with graphite, against 66 K. Those figures count as 650 °C the 2 that didn't grow below that, and the 7 that didn't decompose (1 with graphite).", "Against the tabulated enthalpies of 26 whole reactions of 12 precursors (halides, carbonyls and RuO₄), for each molecule of precursor, the mean absolute error was 1.57 eV (47% of the mean size) in rev-vdW-DF2, 1.59 (47%) in r²SCAN+rVV10, 1.94 (57%) in optB88-vdW and 1.76 (52%) in RPBE. Every one was too far uphill in every method, so the methods' spread doesn't show this error. VASP repeated three of them in all but RPBE, and was a further 0.05 to 0.36 eV uphill (2% to 13% of the error). In rev-vdW-DF2, 93 differences between them of over 0.3 eV (5.1 on average) were 15% off, and 95% had the right sign. So rev-vdW-DF2 missed our pass mark (0.5 eV and 15%). For 3 that burn two precursors' ligands, the mean absolute error was 5.53 eV (8.9% of the mean size) in rev-vdW-DF2, 4.46 (7.1%) in r²SCAN+rVV10, 5.67 (9.1%) in optB88-vdW and 4.88 (7.8%) in RPBE. So rev-vdW-DF2 missed our pass mark (the same).", "Against 15 barriers of small molecules on Ru, Rh, Ir and NiAl, derived from measurements (three are those of functionals that match molecular beams, one of them RPBE), the mean absolute error was 0.41 eV (46% of the mean size) in rev-vdW-DF2, 0.50 (55%) in r²SCAN+rVV10, 0.35 (39%) in optB88-vdW and 0.16 (18%) in RPBE. On average rev-vdW-DF2 put the 7 from the gas 0.56 eV (77%) too low, the 5 splittings on the surface 0.29 eV (31%) too low and the 3 recombinations 0.28 eV (22%) too high. In rev-vdW-DF2, 29 differences between them of over 0.2 eV (0.87 on average) were 58% off, and 86% had the right sign. So rev-vdW-DF2 missed our pass mark (0.2 eV and 25%, with differences under 50% off and 85% right in sign). RPBE met it. Trends between faces are barely tested. No measured case had a halogen, a precursor or a large ligand, or was on Mo or a silicide.", "Against 9 binding energies of H, O and small molecules on Ru, Rh and Ir, derived from measurements, the mean absolute error was 0.33 eV (29% of the mean size) in rev-vdW-DF2, 0.49 (43%) in r²SCAN+rVV10, 0.33 (29%) in optB88-vdW and 0.29 (25%) in RPBE. In rev-vdW-DF2, all of them were too strong. RPBE's error is mostly that of NH₃ and two alkanes, which it binds too weakly or not at all. In rev-vdW-DF2, 7 differences between them of over 0.2 eV (0.61 on average) were 25% off, and 100% had the right sign. So rev-vdW-DF2 missed our pass mark (0.2 eV and 25%, with differences under 50% off and 85% right in sign). Trends between faces are barely tested. No measured case had a halogen, a precursor or a large ligand, or was on Mo or a compound."], "this_network": {"fragments": 64, "steps": {"with a saddle": 88, "with no saddle on their lowest proposed path": 1, "with an estimated top": 1}, "layers": 13}, "how_steps_are_given": "Each functional's list is the reaction energy and the barrier (electronic, in eV), and log10 of the rate constant per second at 200, 300 and 400 °C. All are for the bare face, and count from reactants that lie apart, so crowding changes them. A rate is the constant times each reactant's coverage, and a landing's is for one site at its dose's pressure. The bonds and the prefactor are rev-vdW-DF2's, and the prefactor goes with the electronic barrier at 300 °C. The lists of fastest steps rank only scissions, chosen transfers and desorption, and not additions or most other reverse steps, which may be faster.", "cycle": {"simulation": "rev-vdW-DF2's at 625 °C", "outcome": "self-limited growth, off the film's composition, with solid C favoured", "its mean cycle's balance for each Mo atom, to two figures, without traces but with side reactions, which an endless supply of gas can make huge": "Mo(C6H6)2(g) + 420 NH3(g) → 0.06 Mo2N(s) + 0.88 MoN(s) + 0.39 C6H6(g) + 9.7 HCN(g) + 620 H2(g) + 200 N2(g)", "route": "One closed route along that cycle's net flows, for one unit of MoN. Others run beside it, so its net reaction needn't be the balance.", "net": {"reaction": "Mo(C6H6)2(g) + 13 NH3(g) → MoN(s) + 12 HCN(g) + 39/2 H2(g)", "electronic energy, and free energy at 200, 300 and 400 °C with each gas at 1 bar, in eV": {"rev-vdW-DF2": [24.03, 8.28, 5.92, 3.52], "r²SCAN+rVV10": [26.85, 11.1, 8.74, 6.34], "optB88-vdW": [22.66, 6.9, 4.55, 2.15], "RPBE": [22.94, 7.19, 4.84, 2.43]}, "agreement": "The functionals agree on the sign at 300 °C, where they differ by up to 4.19 eV, or 70% of its mean size."}, "doses": [{"dose": "Mo(C6H6)2", "sum": "Mo(C6H6)2(g) + 1/2 N* → 1/2 Mo2N(s) + 2 CCHCHCC* + 4 H2(g) + 2 C*", "steps": [{"step": "Mo(C6H6)2(g) → Mo(C6H6)2*", "rev-vdW-DF2": [-1.68, 0.0, 3.7, 3.7, 3.6], "r²SCAN+rVV10": [-1.9, 0.0, 3.7, 3.7, 3.6], "optB88-vdW": [-1.62, 0.0, 3.7, 3.7, 3.6], "RPBE": [0.29, 0.29, -3.3, -2.7, -2.3]}, {"step": "Mo(C6H6)2* → Mo(cyclo[CCHCHCHCHCH])(C6H6)* + H*", "rev-vdW-DF2": [-2.91, 0.28, 11.1, 11.5, 11.8], "r²SCAN+rVV10": [-3.24, 0.28, 11.1, 11.5, 11.7], "optB88-vdW": [-2.89, 0.3, 10.9, 11.3, 11.6], "RPBE": [-1.77, 0.35, 10.4, 10.9, 11.2], "bonds_at_the_saddle": "C–H 1.56 Å", "log10_prefactor": 14.0}, {"step": "Mo(cyclo[CCHCHCHCHCH])(C6H6)* → Mo(C6H6)* + cyclo[CCHCHCHCHCH]*", "rev-vdW-DF2": [0.69, 1.77, -6.1, -2.8, -0.5], "r²SCAN+rVV10": [0.92, 1.98, -8.3, -4.6, -2.0], "optB88-vdW": [0.67, 1.78, -6.2, -2.9, -0.5], "RPBE": [0.11, 2.04, -9.0, -5.2, -2.5], "bonds_at_the_saddle": "Mo–C 2.79 Å", "log10_prefactor": 12.8}, {"step": "Mo(C6H6)* → Mo(cyclo[CCHCHCHCHCH])* + H*", "rev-vdW-DF2": [0.04, 0.73, 5.7, 6.8, 7.6], "r²SCAN+rVV10": [0.06, 0.78, 5.1, 6.3, 7.2], "optB88-vdW": [0.15, 0.82, 4.7, 6.0, 6.9], "RPBE": [0.32, 0.98, 3.1, 4.6, 5.8], "bonds_at_the_saddle": "C–H 1.63 Å", "log10_prefactor": 13.2}, {"step": "Mo(cyclo[CCHCHCHCHCH])* → Mo* + cyclo[CCHCHCHCHCH]*", "rev-vdW-DF2": [0.25, 0.84, 4.5, 6.0, 7.1], "r²SCAN+rVV10": [0.38, 0.9, 3.9, 5.5, 6.6], "optB88-vdW": [0.21, 0.77, 5.2, 6.6, 7.6], "RPBE": [0.61, 1.37, -1.2, 1.3, 3.1], "bonds_at_the_saddle": "Mo–C 2.80 Å", "log10_prefactor": 13.4}, {"step": "cyclo[CCHCHCHCHCH]* → cyclo[CCCHCHCHCH]* + H*", "times": "2", "rev-vdW-DF2": [-0.09, 0.42, 9.8, 10.5, 10.9], "r²SCAN+rVV10": [-0.04, 0.45, 9.4, 10.1, 10.6], "optB88-vdW": [-0.05, 0.43, 9.7, 10.4, 10.8], "RPBE": [-0.06, 0.42, 9.8, 10.4, 10.9], "bonds_at_the_saddle": "C–H 1.72 Å", "log10_prefactor": 14.1}, {"step": "cyclo[CCCHCHCHCH]* → CHCHCHCHCC*", "times": "2", "rev-vdW-DF2": [0.38, 1.39, -0.8, 1.7, 3.4], "r²SCAN+rVV10": [0.29, 1.43, -1.2, 1.3, 3.1], "optB88-vdW": [0.45, 1.42, -1.2, 1.4, 3.2], "RPBE": [0.61, 1.4, -0.9, 1.6, 3.3], "bonds_at_the_saddle": "C–C 2.13 Å", "log10_prefactor": 13.9}, {"step": "CHCHCHCHCC* → CCHCHCHCC* + H*", "times": "2", "rev-vdW-DF2": [-0.24, 0.57, 8.8, 9.7, 10.3], "r²SCAN+rVV10": [-0.08, 0.71, 7.4, 8.5, 9.3], "optB88-vdW": [-0.16, 0.63, 8.3, 9.2, 9.9], "RPBE": [-0.28, 0.51, 9.5, 10.3, 10.8], "bonds_at_the_saddle": "C–H 1.40 Å", "log10_prefactor": 14.8}, {"step": "CCHCHCHCC* → CHCHCHCC* + C*", "times": "2", "rev-vdW-DF2": [-0.67, 0.84, 4.1, 5.6, 6.6], "r²SCAN+rVV10": [-0.79, 0.82, 4.4, 5.8, 6.8], "optB88-vdW": [-0.61, 0.97, 2.8, 4.4, 5.6], "RPBE": [-0.43, 1.14, 1.0, 3.0, 4.4], "bonds_at_the_saddle": "C–C 1.76 Å", "log10_prefactor": 13.0}, {"step": "CHCHCHCC* → CCHCHCC* + H*", "times": "2", "rev-vdW-DF2": [0.24, 0.97, 4.8, 6.4, 7.5], "r²SCAN+rVV10": [0.42, 1.11, 3.4, 5.2, 6.5], "optB88-vdW": [0.34, 1.03, 4.2, 5.9, 7.1], "RPBE": [0.29, 0.96, 4.9, 6.5, 7.6], "bonds_at_the_saddle": "C–H 1.47 Å", "log10_prefactor": 15.0}, {"step": "2 H* → H2*", "times": "4", "rev-vdW-DF2": [0.37, 0.56, 6.6, 7.8, 8.6], "r²SCAN+rVV10": [0.29, 0.45, 7.8, 8.8, 9.4], "optB88-vdW": [0.26, 0.44, 7.8, 8.8, 9.4], "RPBE": [0.26, 0.42, 8.0, 8.9, 9.6], "bonds_at_the_saddle": "H–H 1.35 Å", "log10_prefactor": 12.7}, {"step": "H2* → H2(g)", "times": "4", "rev-vdW-DF2": [0.58, 0.58, 9.6, 10.5, 11.2], "r²SCAN+rVV10": [0.69, 0.69, 8.4, 9.5, 10.3], "optB88-vdW": [0.55, 0.55, 9.9, 10.7, 11.3], "RPBE": [0.33, 0.33, 12.3, 12.7, 13.0], "log10_prefactor": 15.6}, {"step": "Mo* → Mo(s)", "reaction_energy_eV": {"rev-vdW-DF2": -2.04, "r²SCAN+rVV10": -2.27, "optB88-vdW": -1.96, "RPBE": -2.14}}, {"step": "2 Mo(s) + N* → Mo2N(s)", "times": "1/2", "reaction_energy_eV": {"rev-vdW-DF2": 0.17, "r²SCAN+rVV10": 0.2, "optB88-vdW": 0.15, "RPBE": 0.36}}]}, {"dose": "NH3", "sum": "1/2 Mo2N(s) + 2 CCHCHCC* + 13 NH3(g) + 2 C* → MoN(s) + 12 HCN(g) + 31/2 H2(g) + 1/2 N*", "steps": [{"step": "CCHCHCC* → CHCHCC* + C*", "times": "2", "rev-vdW-DF2": [-0.51, 0.8, 4.2, 5.6, 6.6], "r²SCAN+rVV10": [-0.61, 0.77, 4.5, 5.9, 6.8], "optB88-vdW": [-0.43, 0.94, 2.7, 4.3, 5.5], "RPBE": [-0.31, 1.02, 1.8, 3.6, 4.9], "bonds_at_the_saddle": "C–C 1.87 Å", "log10_prefactor": 12.6}, {"step": "CHCHCC* → CHCHC* + C*", "times": "2", "rev-vdW-DF2": [-0.28, 1.24, -0.2, 2.0, 3.7], "r²SCAN+rVV10": [-0.17, 1.29, -0.7, 1.7, 3.3], "optB88-vdW": [-0.25, 1.32, -1.1, 1.4, 3.1], "RPBE": [-0.31, 1.32, -1.0, 1.4, 3.1], "bonds_at_the_saddle": "C–C 1.86 Å", "log10_prefactor": 13.0}, {"step": "CHCHC* → C2H2* + C*", "times": "2", "rev-vdW-DF2": [-1.06, 0.61, 6.8, 7.8, 8.6], "r²SCAN+rVV10": [-1.07, 0.53, 7.6, 8.5, 9.2], "optB88-vdW": [-0.98, 0.75, 5.3, 6.6, 7.5], "RPBE": [-0.77, 0.68, 6.1, 7.2, 8.1], "bonds_at_the_saddle": "C–C 1.83 Å", "log10_prefactor": 13.2}, {"step": "C2H2* → CHC* + H*", "times": "2", "rev-vdW-DF2": [-0.16, 0.33, 10.4, 10.9, 11.2], "r²SCAN+rVV10": [-0.1, 0.33, 10.4, 10.8, 11.2], "optB88-vdW": [-0.06, 0.4, 9.6, 10.2, 10.6], "RPBE": [-0.06, 0.37, 9.9, 10.5, 10.9], "bonds_at_the_saddle": "C–H 1.57 Å", "log10_prefactor": 13.7}, {"step": "NH3(g) → NH3*", "times": "13", "rev-vdW-DF2": [-1.28, 0.0, 5.3, 5.2, 5.2], "r²SCAN+rVV10": [-1.35, 0.0, 5.3, 5.2, 5.2], "optB88-vdW": [-1.3, 0.0, 5.3, 5.2, 5.2], "RPBE": [-0.73, 0.0, 5.3, 5.2, 5.2]}, {"step": "CHC* → C2* + H*", "times": "2", "rev-vdW-DF2": [0.12, 1.06, 2.6, 4.4, 5.7], "r²SCAN+rVV10": [0.04, 1.01, 3.1, 4.8, 6.0], "optB88-vdW": [0.14, 1.07, 2.5, 4.3, 5.6], "RPBE": [0.23, 1.14, 1.7, 3.7, 5.1], "bonds_at_the_saddle": "C–H 1.62 Å", "log10_prefactor": 13.7}, {"step": "C2* → 2 C*", "times": "2", "rev-vdW-DF2": [-1.55, 1.86, -6.5, -3.1, -0.7], "r²SCAN+rVV10": [-1.43, 1.97, -7.6, -4.0, -1.5], "optB88-vdW": [-1.42, 1.95, -7.4, -3.9, -1.4], "RPBE": [-1.42, 1.85, -6.4, -3.0, -0.6], "bonds_at_the_saddle": "C–C 1.93 Å", "log10_prefactor": 13.3}, {"step": "NH3* → NH2* + H*", "times": "13", "rev-vdW-DF2": [-0.25, 1.12, 2.8, 4.5, 5.7], "r²SCAN+rVV10": [-0.26, 1.17, 2.3, 4.1, 5.3], "optB88-vdW": [-0.2, 1.15, 2.4, 4.2, 5.4], "RPBE": [-0.05, 1.24, 1.5, 3.4, 4.8], "bonds_at_the_saddle": "N–H 1.48 Å", "log10_prefactor": 14.3}, {"step": "NH2* → NH* + H*", "times": "13", "rev-vdW-DF2": [-0.28, 1.1, 2.9, 4.7, 6.0], "r²SCAN+rVV10": [-0.14, 1.23, 1.5, 3.5, 5.0], "optB88-vdW": [-0.21, 1.15, 2.4, 4.3, 5.6], "RPBE": [-0.09, 1.4, 3.4, 4.9], "bonds_at_the_saddle": "N–H 1.34 Å", "log10_prefactor": 14.4}, {"step": "NH* → H* + N*", "times": "13", "rev-vdW-DF2": [-0.07, 1.09, 2.9, 4.7, 6.0], "r²SCAN+rVV10": [-0.04, 1.09, 2.9, 4.7, 5.9], "optB88-vdW": [-0.01, 1.12, 2.5, 4.4, 5.7], "RPBE": [0.01, 1.11, 2.6, 4.5, 5.8], "bonds_at_the_saddle": "N–H 1.45 Å", "log10_prefactor": 14.3}, {"step": "Mo2N(s) + N* → 2 MoN(s)", "times": "1/2", "reaction_energy_eV": {"rev-vdW-DF2": 0.16, "r²SCAN+rVV10": 0.08, "optB88-vdW": 0.11, "RPBE": 0.35}}, {"step": "C* + N* → CN*", "times": "12", "rev-vdW-DF2": [0.98, 2.93, -18.0, -12.6, -8.7], "r²SCAN+rVV10": [0.88, 2.88, -17.5, -12.2, -8.4], "optB88-vdW": [0.94, 2.86, -17.3, -12.0, -8.3], "RPBE": [0.84, 2.73, -15.9, -10.8, -7.3], "bonds_at_the_saddle": "C–N 1.86 Å", "log10_prefactor": 13.2}, {"step": "CN* + H* → HCN*", "times": "12", "rev-vdW-DF2": [0.22, 0.49, 7.1, 8.1, 8.7], "r²SCAN+rVV10": [0.22, 0.46, 7.4, 8.3, 9.0], "optB88-vdW": [0.14, 0.46, 7.4, 8.3, 9.0], "RPBE": [0.16, 0.44, 7.6, 8.5, 9.1], "bonds_at_the_saddle": "C–H 1.55 Å", "log10_prefactor": 12.4}, {"step": "HCN* → HCN(g)", "times": "12", "rev-vdW-DF2": [2.39, 2.39, -8.5, -4.1, -1.0], "r²SCAN+rVV10": [2.56, 2.56, -10.2, -5.5, -2.2], "optB88-vdW": [2.3, 2.3, -7.4, -3.2, -0.3], "RPBE": [1.51, 1.51, 0.9, 3.7, 5.6], "log10_prefactor": 17.0}, {"step": "2 H* → H2*", "times": "31/2", "values": "as above"}, {"step": "H2* → H2(g)", "times": "31/2", "values": "as above"}]}]}, "competing_reactions": {"fastest_steps_of_each_reactant_and_ligand": {"Mo(C6H6)2*": [{"step": "Mo(C6H6)2* → Mo(cyclo[CCHCHCHCHCH])(C6H6)* + H*", "values": "as above"}, {"step": "Mo(C6H6)2* → Mo(C6H6)* + C6H6*", "note": "Its top isn't a converged saddle, but is held where a learned potential's was.", "rev-vdW-DF2": [-2.69, 0.3, 2.5, 4.0], "r²SCAN+rVV10": [-2.89, 1.27, 0.0, 2.2, 3.8], "optB88-vdW": [-2.78, 1.2, 0.8, 2.9, 4.4], "RPBE": [-2.18, 1.26, 0.1, 2.3, 3.9], "log10_prefactor": 13.4}, {"step": "Mo(C6H6)2* → Mo(C6H6)2(g)", "rev-vdW-DF2": [1.68, 1.68, -1.0, 2.2, 4.4], "r²SCAN+rVV10": [1.9, 1.9, -3.3, 0.3, 2.8], "optB88-vdW": [1.62, 1.62, -0.3, 2.7, 4.8], "RPBE": [-0.29, 0.0, 13.0, 13.1, 13.1], "log10_prefactor": 17.0}], "NH3*": [{"step": "NH3* + NH* → 2 NH2*", "rev-vdW-DF2": [0.03, 0.74, 5.2, 6.3, 7.1], "r²SCAN+rVV10": [-0.11, 0.61, 6.5, 7.4, 8.0], "optB88-vdW": [0.01, 0.73, 5.3, 6.4, 7.2], "RPBE": [0.04, 0.69, 5.6, 6.7, 7.4], "bonds_at_the_saddle": "N–H 1.39 Å, N–H 1.22 Å", "log10_prefactor": 12.8}, {"step": "NH3* + N* → NH2* + NH*", "rev-vdW-DF2": [-0.19, 0.85, 4.3, 5.6, 6.5], "r²SCAN+rVV10": [-0.21, 0.8, 4.8, 6.0, 6.9], "optB88-vdW": [-0.2, 0.87, 4.0, 5.3, 6.3], "RPBE": [-0.06, 0.88, 3.9, 5.3, 6.2], "bonds_at_the_saddle": "N–H 1.20 Å, N–H 1.45 Å", "log10_prefactor": 13.0}, {"step": "NH3* → NH3(g)", "rev-vdW-DF2": [1.28, 1.28, 2.6, 4.8, 6.3], "r²SCAN+rVV10": [1.35, 1.35, 1.9, 4.2, 5.7], "optB88-vdW": [1.3, 1.3, 2.5, 4.7, 6.2], "RPBE": [0.73, 0.73, 8.5, 9.7, 10.4], "log10_prefactor": 16.1}, {"step": "NH3* → NH2* + H*", "values": "as above"}], "C6H6*": [{"step": "C6H6* → cyclo[CCHCHCHCHCH]* + H*", "rev-vdW-DF2": [0.46, 1.15, 2.1, 4.0, 5.3], "r²SCAN+rVV10": [0.57, 1.28, 0.7, 2.8, 4.3], "optB88-vdW": [0.56, 1.22, 1.4, 3.4, 4.8], "RPBE": [0.52, 1.17, 1.8, 3.8, 5.2], "bonds_at_the_saddle": "C–H 1.72 Å", "log10_prefactor": 14.1}, {"step": "C6H6* → C6H6(g)", "rev-vdW-DF2": [2.55, 2.55, -10.1, -5.4, -2.1], "r²SCAN+rVV10": [2.86, 2.86, -13.4, -8.1, -4.4], "optB88-vdW": [2.49, 2.49, -9.5, -4.8, -1.6], "RPBE": [0.9, 0.9, 7.5, 9.1, 10.3], "log10_prefactor": 17.1}]}, "the_precursor_alone": {"about": "One dose and purge of the precursor on the clean face at 400 °C, in rev-vdW-DF2's simulation.", "gases_given_off_less_taken_up_per_nm2": {"H2(g)": 4.4, "Mo(C6H6)2(g)": -1.5, "C6H6(g)": 0.6}, "left_on_each_nm2": {"N*": 5.0, "C*": 2.4, "CCHCHCC*": 2.0, "Mo(cyclo[CCHCHCHCHCH])(C6H6)*": 0.14, "C2*": 0.085}, "one_of_its_routes": "Mo(C6H6)2(g) → Mo(s) + C6H6(g) + CCHCHCC* + 2 H2(g) + C*", "steps": [{"step": "Mo(C6H6)2(g) → Mo(C6H6)2*", "values": "as above"}, {"step": "Mo(C6H6)2* → Mo(cyclo[CCHCHCHCHCH])(C6H6)* + H*", "values": "as above"}, {"step": "Mo(cyclo[CCHCHCHCHCH])(C6H6)* → Mo(C6H6)* + cyclo[CCHCHCHCHCH]*", "values": "as above"}, {"step": "Mo(C6H6)* → Mo* + C6H6*", "note": "Its top is the highest of several saddles.", "rev-vdW-DF2": [-0.17, 0.63, 5.8, 6.8, 7.5], "r²SCAN+rVV10": [-0.12, 0.67, 5.3, 6.4, 7.2], "optB88-vdW": [-0.19, 0.57, 6.4, 7.3, 7.9], "RPBE": [0.4, 1.17, 0.1, 2.1, 3.5], "bonds_at_the_saddle": "Mo–C 2.83 Å", "log10_prefactor": 12.3}, {"step": "C6H6* → C6H6(g)", "values": "as above"}, {"step": "cyclo[CCHCHCHCHCH]* → cyclo[CCCHCHCHCH]* + H*", "values": "as above"}, {"step": "cyclo[CCCHCHCHCH]* → CHCHCHCHCC*", "values": "as above"}, {"step": "CHCHCHCHCC* → CCHCHCHCC* + H*", "values": "as above"}, {"step": "CCHCHCHCC* → CHCHCHCC* + C*", "values": "as above"}, {"step": "CHCHCHCC* → CCHCHCC* + H*", "values": "as above"}, {"step": "2 H* → H2*", "times": "2", "values": "as above"}, {"step": "H2* → H2(g)", "times": "2", "values": "as above"}, {"step": "Mo* → Mo(s)", "values": "as above"}]}, "by_thermodynamics": {"about": "Each reactant's most favourable overall reaction by itself or with the film, whatever its rate, among the calculated solids and this network's gases, by rev-vdW-DF2's free energy at 300 °C.", "Mo(C6H6)2": {"reaction": "23 Mo2N(s) + Mo(C6H6)2(g) → 12 Mo2C(s) + 23 MoN(s) + 6 H2(g)", "electronic energy, and free energy at 200, 300 and 400 °C with each gas at 1 bar, in eV": {"rev-vdW-DF2": [-8.66, -11.52, -11.82, -12.11], "r²SCAN+rVV10": [-8.81, -11.66, -11.96, -12.25], "optB88-vdW": [-8.41, -11.26, -11.56, -11.85], "RPBE": [-5.27, -8.13, -8.43, -8.72]}, "agreement": "The functionals agree on the sign at 300 °C, where they differ by up to 3.53 eV, or 32% of its mean size."}, "NH3": {"reaction": "Mo2N(s) + NH3(g) → 2 MoN(s) + 3/2 H2(g)", "electronic energy, and free energy at 200, 300 and 400 °C with each gas at 1 bar, in eV": {"rev-vdW-DF2": [-0.3, -0.66, -0.67, -0.69], "r²SCAN+rVV10": [-0.24, -0.6, -0.61, -0.63], "optB88-vdW": [-0.39, -0.75, -0.76, -0.78], "RPBE": [0.36, 0.0, -0.01, -0.03]}, "agreement": "The functionals agree on the sign at 300 °C, where they differ by up to 0.75 eV, or 146% of its mean size."}}, "decomposition_in_the_gas": {"method": "Single points in Gaussian bases in our DFT code, on PBE0-D3(BJ) structures, for the single steps that a search with the learned potential OrbMol-v2 found likeliest. Saddles have transition-state theory's rates, and bonds that break without one a ceiling, from rejoining at every collision. The rates are for 10 Pa of the vapour in 100 Pa of N2, and are forward ones alone, so less is lost where the products rejoin. Surfaces, chains and routes of several steps aren't counted, and can be far faster. Against 5 measured rates of silanes' and aluminium alkyls' eliminations at high pressure, the rates were off by a mean factor of 18.1 in ωB97M-V, 19.8 in PBE0-D3(BJ) and 86.0 in r²SCAN-D4. As free-energy barriers, in ωB97M-V, 8 differences between them of over 0.2 eV (0.68 on average) were 29% off, and 100% had the right sign. So ωB97M-V missed our pass mark (tenfold, with differences under 50% off and 85% right in sign). No transition metal's rate was checked, nor the slowing at low pressure. These rates aren't in the simulation.", "Mo(C6H6)2": {"fastest_at_400_°C": "Mo(C6H6)2 → Mo(C6H6) + C6H6", "doubts": ["Some of these results are doubtful; see the notes after them."], "log10 of a ceiling on the calculated channels' forward rate per second at 200, 300 and 400 °C": {"ωB97M-V": [-17.1, -10.8, -6.5], "PBE0-D3(BJ)": [-18.5, -12.0, -7.5], "r²SCAN-D4": [-19.0, -12.4, -7.8], "ωB97M(2)": [-22.4, -15.2, -10.2], "CCSD(T)": [-21.3, -14.3, -9.4]}, "notes_on_the_results": {"doubts": ["ωB97M-V's energy of Mo(C6H6)2 → Mo(C6H6) + C6H6 is 38 kJ/mol below CCSD(T)'s 370 (both electronic), so the main value is unsure."]}}, "NH3": {"fastest_at_400_°C": "NH3 → NH2 + H", "log10 of a ceiling on the calculated channels' forward rate per second at 200, 300 and 400 °C": {"ωB97M-V": [-38.2, -29.6, -23.6], "PBE0-D3(BJ)": [-36.8, -28.6, -22.7], "r²SCAN-D4": [-36.3, -28.1, -22.3], "ωB97M(2)": [-38.4, -29.8, -23.8], "CCSD(T)": [-37.9, -29.4, -23.5]}}}}, "simulated_growth": {"about": "Simulated every 25 °C. Growth is the metal's atoms a nm² in the last cycle, and counts from 0.15. It's unlimited, as in chemical vapour deposition, if it's over 30 or if a dose of the precursor by itself still deposits over a quarter as much after 200 to 1,900 s of it, on the shared steps, which lack any traps or routes that this cycle's add. That deposit may then still be changing, by tenfold or more. What one reactant deposits otherwise is named at about that share, and etching is a net loss of the metal. Such rates assume an endless supply of gas. Self-limited growth needn't be saturated, since the cycle may clear the residues that stop a reactant by itself. A window is where growth is self-limited, the metal's share of the deposit is within 9 at.% of the film's, the precursor doesn't go on depositing with its residues, and no foreign solid is named. One is named only if it's favoured at the end of every dose (in unlimited growth, of the precursor's), among the elements and the incomplete set of compounds, nearly all binary, that were calculated. The face also has to hold over one atom a nm² of each of its foreign elements, even if only in whole ligands, so a solid may be favoured within a window too. Of several, the one that gains most for each of its atoms is named, though another may be more stable. Where the cycles swing, and no solid passes that test in all of them, one that passes it in over half of them is named. All four functionals put every checked deposition from a halide, a carbonyl or RuO4 too far uphill, by about half of its enthalpy's mean size, so a lack of growth, or etching, may be false even where they agree.", "doubt": "On a nitride the model has only some of the states through which a real cycle may run, and the metal has to lose its halogens and organic ligands before it joins the film. That can decide the outcome, so a lack of growth may be false. In rev-vdW-DF2 a deposit of another composition grows at 625 to 650 °C, which doesn't count as the film. At 625 °C the solids gain 0.94 N for each Mo. The precursor's carbon has no sink in the model's main runs, so any that stays shuts the face, and limits the growth by assumption. A lack of deposition by the precursor alone, or a window's upper end, is therefore no sign that it's stable. In the other limit, if its carbon can also become graphite with no barrier, which may be too easy, the precursor alone first goes on depositing at 350 °C in rev-vdW-DF2. Only bare C atoms and chains become graphite, so any other fragments can jam the face, and delay that by over 100 K. Near or below the simulated amounts of C* and N*, DFT's layers rebuild the face or react, so their saturation is unsure, and a real face may go on reacting.", "rev-vdW-DF2": {"outcomes": {"50 to 100 °C": "no growth of Mo2N", "125 to 600 °C": "no growth of Mo2N, with solid C favoured", "625 °C": "self-limited growth, off the film's composition, with solid C favoured", "650 °C": "self-limited growth, off the film's composition"}, "°C": [100, 150, 200, 250, 300, 350, 400], "Mo in a cycle": [0, 0, 0, 0, 0, 0, 0], "N in a cycle": [0, 0, 0, 0, 0, 0, 0], "Mo from the precursor alone, with no sink for its carbon": [0, 0, 0, 0, 0.012, 0, 0], "Mo from the precursor alone, if its residues can form solids, and its carbon graphite, with no barrier": [0, 0, 0, 0, 0.017, 0.28, 1.8], "still_changing_in_the_last_cycle": "50 and 300 °C", "where_the_layer_swings_from_cycle_to_cycle_so_that_the_last_ones'_mean_is_given": "600 to 625 °C", "C left in broken ligands by its first dose": [8.5, 8.5, 8.5, 8.5, 8.5, 9.4, 13], "at_400_°C_where_the_cycles_give_no_growth": {"left_on_each_nm2": {"N*": 11, "C*": 2.7, "CCHCHCC*": 2.3, "C2*": 0.11}, "most_limiting_step": "The face is still slowly filling with C, of which the doses remove less than they bring."}}, "r²SCAN+rVV10": {"outcomes": {"50 to 125 °C": "no growth of Mo2N", "150 to 600 °C": "no growth of Mo2N, with solid C favoured", "625 °C": "self-limited growth, off the film's composition, with solid C favoured", "650 °C": "self-limited growth, off the film's composition"}, "°C": [100, 150, 200, 250, 300, 350, 400], "Mo in a cycle": [0, 0, 0, 0, 0, 0.0062, 0], "N in a cycle": [0, 0, 0, 0, 0, 0.0062, 0], "Mo from the precursor alone, with no sink for its carbon": [0, 0, 0, 0, 0, 0.0058, 0.015], "Mo from the precursor alone, if its residues can form solids, and its carbon graphite, with no barrier": [0, 0, 0, 0, 0, 0.0066, 0.098], "still_changing_in_the_last_cycle": "75 °C", "where_the_layer_swings_from_cycle_to_cycle_so_that_the_last_ones'_mean_is_given": "650 °C", "C left in broken ligands by its first dose": [8.5, 8.5, 8.5, 8.5, 8.5, 8.5, 8.8], "at_400_°C_where_the_cycles_give_no_growth": {"left_on_each_nm2": {"N*": 11, "C*": 3.1, "CCHCHCC*": 2.3, "C2*": 0.21}, "most_limiting_step": "The face is still slowly filling with C, of which the doses remove less than they bring."}}, "optB88-vdW": {"outcomes": {"50 to 100 °C": "no growth of Mo2N", "125 to 575 °C": "no growth of Mo2N, with solid C favoured", "600 °C": "self-limited growth, off the film's composition, with solid C favoured", "625 to 650 °C": "self-limited growth, off the film's composition"}, "°C": [100, 150, 200, 250, 300, 350, 400], "Mo in a cycle": [0, 0, 0, 0, 0.0069, 0, 0], "N in a cycle": [0, 0, 0, 0, 0.0069, 0, 0], "Mo from the precursor alone, with no sink for its carbon": [0, 0, 0, 0, 0.011, 0.009, 0], "Mo from the precursor alone, if its residues can form solids, and its carbon graphite, with no barrier": [0, 0, 0, 0, 0.013, 0.23, 1.7], "still_changing_in_the_last_cycle": "300 °C", "where_the_layer_swings_from_cycle_to_cycle_so_that_the_last_ones'_mean_is_given": "600 to 625 °C", "C left in broken ligands by its first dose": [8.5, 8.5, 8.5, 8.5, 8.5, 8.8, 11], "at_400_°C_where_the_cycles_give_no_growth": {"left_on_each_nm2": {"N*": 11, "C*": 3.5, "CCHCHCC*": 1.5, "C2*": 0.51}, "most_limiting_step": "None was found within a few cycles, but making C* + N* → CN* ten times faster both ways helps later. Over the last 20 of 200 more cycles the mean growth is 0.0016 with that haste, and 0.00024 without. No other step was followed so long."}}, "RPBE": {"outcomes": {"50 to 475 °C": "no growth of Mo2N", "500 to 600 °C": "no growth of Mo2N, with solid Mo2C favoured", "625 to 650 °C": "no growth of Mo2N"}, "°C": [100, 150, 200, 250, 300, 350, 400], "Mo in a cycle": [0, 0, 0, 0, 0, 0, 0], "N in a cycle": [0, 0, 0, 0, 0.017, 0.0087, 0], "Mo from the precursor alone, with no sink for its carbon": [0, 0, 0, 0, 0, 0, 0], "Mo from the precursor alone, if its residues can form solids, and its carbon graphite, with no barrier": [0, 0, 0, 0, 0, 0, 0], "still_changing_in_the_last_cycle": "350 °C", "C left in broken ligands by its first dose": [0, 0, 0, 0, 0, 0, 0.01], "at_400_°C_where_the_cycles_give_no_growth": {"left_on_each_nm2": {"N*": 5.9, "C*": 1.2}, "most_limiting_step": "The face is still slowly filling with C, of which the doses remove less than they bring."}}, "rev-vdW-DF2, if every adsorbate crowds every other": {"50 to 75 °C": "no growth of Mo2N, with solid Mo2C favoured", "100 to 225 °C": "no growth of Mo2N, with solid MoC favoured", "250 to 650 °C": "no growth of Mo2N, with solid C favoured"}}, "one_simulated_cycle": {"about": "The mean of the last 34 of the 100 cycles, which swing, of rev-vdW-DF2's simulation at 625 °C, on each nm². Only the largest amounts are given.", "doses": [{"dose": "Mo(C6H6)2", "gases_given_off_less_taken_up": {"H2(g)": 0.58, "N2(g)": 0.28, "Mo(C6H6)2(g)": -0.17, "C6H6(g)": 0.068, "HCN(g)": 0.027}, "left_after_its_purge": {"N*": 5.6, "C*": 5.5, "CCHCHCC*": 0.27}, "change_in_solids": {"MoN(s)": -1.3, "Mo2N(s)": 0.75}}, {"dose": "NH3", "gases_given_off_less_taken_up": {"H2(g)": 110, "NH3(g)": -72, "N2(g)": 35, "HCN(g)": 1.7}, "left_after_its_purge": {"N*": 5.7, "C*": 5.1}, "change_in_solids": {"MoN(s)": 1.5, "Mo2N(s)": -0.74}}]}, "simulated_window_up_to_400_°C": {"rev-vdW-DF2": "none", "r²SCAN+rVV10": "none", "optB88-vdW": "none", "RPBE": "none", "agreement": "No functional has one.", "rev-vdW-DF2, if every adsorbate crowds every other": "none"}}